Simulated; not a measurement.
{"formula": "CuMnP2S6", "space_group": "C2", "property": "relaxed structure and formation energy", "method": {"name": "r²SCAN+rVV10", "program": "dft", "known_error": "On layered crystals in our tests, it missed measured formation enthalpies by 0.08 eV per atom and volumes by 1.9% on average. Its competing phases and elements may have used one too. Put on one zero, their energies agreed within 0.13 meV per atom in nine of ten, but about one magnetic run in fifty ended in another state."}, "notes": ["A learned potential took the relaxation's first steps, and DFT finished it. No distortion of lower symmetry was looked for, except any that an order of spins or orbitals brings, so the crystal may be unstable against one.", "The hull is built from a list of measured and predicted phases of these elements, in the same method. Most of those were relaxed by a learned potential and then loosely by DFT, which in a few left the potential's cell as it was.", "In our tests the cohesive energies of 22 transition metals missed by 0.4 eV per atom on average, and a compound carries its elements' errors in proportion.", "A label such as S1 counts that element's sites, in the structure's order.", "Through its 6 S, Cu shares edges with 3 Mn, and corners with 6 P. Through its 6 S, Mn shares edges with 3 Cu, and corners with 6 P. Through its 3 S, P shares corners with 3 Cu and 3 Mn.", "Our list of phases has no other structure of this formula, so none was compared.", "Its gap is called direct or indirect in the zone of the magnetic cell, which is twice as large as the crystal's primitive cell and folds its bands.", "r²SCAN+rVV10 can choose the wrong magnetic order, or give one to a crystal that really has none."], "caution": "Some of these results are doubtful; see the notes after them.", "values": {"formation_energy_eV_per_atom": -0.462, "energy_above_hull_meV_per_atom": 25, "cohesive_energy_eV_per_atom": 3.78, "band_gap_eV": 0.22, "gap_is_direct": false, "least_direct_gap_eV": 0.32, "density_g_per_cm3": 3.14, "volume_Å3_per_atom": 19.72, "magnetic_order": "antiferromagnetic", "kind_of_order_is_decided_in_this_method": true, "net_moment_μB_per_formula_unit": 0.0, "dimensions_of_bonding": 2, "is_polar": true, "nearest_neighbours_Å": {"P–S": 2.01, "Cu–S": 2.42, "Mn–S": 2.51}, "neighbours": {"Cu": "6 S (2 at 2.42, 2 at 2.47 and 2 at 2.72 Å) [CuS₆ octahedron, uneven bonds, angles 84 to 98°]", "Mn": "6 S (2 at 2.51, 2 at 2.52 and 2 at 2.67 Å) [MnS₆ octahedron, angles 84 to 98°]", "P": "3 S (1 at 2.01, 1 at 2.03 and 1 at 2.05 Å) and 1 P at 2.19 Å", "S1": "1 P at 2.01 Å, 1 Mn at 2.52 Å and 1 Cu at 2.72 Å", "S2": "1 P at 2.05 Å, 1 Cu at 2.47 Å and 1 Mn at 2.51 Å", "S3": "1 P at 2.03 Å, 1 Cu at 2.42 Å and 1 Mn at 2.67 Å"}, "shortest_distances_of_other_pairs_Å": {"Cu–Mn": 3.4}, "lowest_mixture_of_other_formulas": [{"formula": "CuPS3", "space_group": "P4_2/mnm", "share_of_atoms": 0.5, "formation_energy_eV_per_atom": -0.304, "structure_is_from": "the Materials Project"}, {"formula": "MnPS3", "space_group": "C2/m", "share_of_atoms": 0.5, "formation_energy_eV_per_atom": -0.671, "structure_is_from": "the Materials Project"}], "energy_above_that_mixture_meV_per_atom": 25}, "structure": {"cell": {"a": 6.034, "b": 10.13, "c": 6.846, "beta": 109.54}, "sites": [["Cu", "2a", 0, 0, 0], ["Mn", "2a", 0, 0.6558, 0], ["P", "4c", 0.0536, 0.3279, 0.1695], ["S", "4c", 0.245, 0.4925, 0.2601], ["S", "4c", 0.2449, 0.8306, 0.2328], ["S", "4c", 0.2386, 0.1573, 0.2466]], "relaxed_in": "r²SCAN+rVV10", "before_relaxation": {"source": "a calculated one, made by putting other elements into a structure from the Materials Project or the Crystallography Open Database and relaxing it with the learned potential PET-OMat", "space_group": "C2", "cell": {"a": 5.959, "b": 10.288, "c": 7.205, "beta": 105.6}, "sites": [["Cu", "2a", 0, 0, 0], ["Mn", "2a", 0, 0.6638, 0], ["P", "4c", 0.0499, 0.3307, 0.1591], ["S", "4c", 0.2346, 0.4987, 0.2297], ["S", "4c", 0.2393, 0.828, 0.2279], ["S", "4c", 0.2429, 0.1654, 0.2297]]}}, "notes_on_the_results": {"notes": ["The strongest bonds, judged by their lengths, form layers, and the shortest contact between those is S–S at 3.67 Å.", "The formation energy is relative to fcc Cu, antiferromagnetic δ-Mn (lower in r²SCAN+rVV10 than its usual form), black P (measured enthalpies usually start from red P or else from white P, which lies higher) and orthorhombic S₈.", "Calculated moments can open a gap as narrow as this crystal's in one that is really a metal, as r²SCAN's do in TaSe₂, though a real gap may also be wider."]}, "run_times": {"relaxation_and_ground_state": ["r²SCAN+rVV10 single point (10 atoms, 48 k-points, spin-polarised): 22 s on 4 vCPUs (AMD EPYC).", "r²SCAN+rVV10 single point, 17 runs (spin-polarised, light settings): from 14 s (10 atoms, 294 k-points) to 52 s (40 atoms, 72 k-points) on 16 vCPUs, summing to 7.6 min.", "r²SCAN+rVV10 relaxation, 5 runs (spin-polarised): from 27 s (10 atoms, 192 k-points, 2 steps) to 69 s (20 atoms, 256 k-points, 2 steps) on 16 vCPUs (AMD EPYC), summing to 4.1 min.", "r²SCAN+rVV10 single point with band energies, 3 runs (20 atoms, 256 k-points, spin-polarised): from 99 s (bands at 30 k-points) to 2.7 min (bands at 201 k-points) on 16 vCPUs (AMD EPYC), summing to 6.7 min.", "Together these used 4.9 vCPU-hours."]}}